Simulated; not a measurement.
{"formula": "Be2SiO4", "space_group": "R-3", "property": "the elastic constants, and the bulk, shear and Young's moduli, in a hybrid", "method": {"name": "small strains in a hybrid, starting from the crystal as relaxed in r²SCAN0", "program": "dft", "run_in": "r²SCAN0", "as_run": ["The DFT code strained the relaxed crystal in r²SCAN0. Its stresses are corrected for a coarse k-mesh by runs of r²SCAN."], "in_general": "The crystal is strained slightly along each independent direction, in the hybrid that relaxed it and its own magnetic order. Each cell's atoms are relaxed on a coarse k-mesh, and r²SCAN's change of stress on a fine one corrects for that, except in a magnetic or correlated insulator, or where a strain nearly closes r²SCAN's gap. The moduli are Hill's means at 0 K. The DFT code relaxes the crystal and each strained cell's atoms, and gives the stresses. Our own scripts combine them and fit the constants."}, "notes": ["The DFT code strained the relaxed crystal in r²SCAN0. Its stresses are corrected for a coarse k-mesh by runs of r²SCAN."], "structure": {"cell": {"a": 12.397, "c": 8.196}, "sites": [["Be", "18f", 0.0155, 0.2099, 0.4156], ["Be", "18f", 0.0174, 0.2117, 0.0844], ["Si", "18f", 0.0158, 0.2116, 0.7499], ["O", "18f", 0, 0.667, 0.5834], ["O", "18f", 0.0866, 0.2089, 0.5848], ["O", "18f", 0.0881, 0.2094, 0.2498], ["O", "18f", 0.0877, 0.21, 0.9151]], "relaxed_in": "r²SCAN0", "starting_structure": "a measured one from the Crystallography Open Database"}, "values": {"bulk_modulus_in_GPa": 200, "shear_modulus_in_GPa": 109, "Young's_modulus_in_GPa": 276}, "notes_on_the_results": {"notes": ["Elastic constants in GPa (atoms relaxed under strains of about 1%, x along a and y in the plane of a and b): C₁₁ = 350, C₁₂ = 147, C₁₃ = 95.4, C₃₃ = 422, C₄₄ = 95.9, C₁₄ = 0.3, C₁₅ = −0.1.", "A polycrystal, by Hill's mean: bulk modulus 200 GPa, shear modulus 109 GPa, Young's modulus 276 GPa, Poisson's ratio 0.27.", "Held at r²SCAN0's lattice and not its own, and with its atoms relaxed, r²SCAN gives a bulk modulus of 203 GPa and a shear modulus of 105 GPa."]}, "run_times": {"this_calculation": ["r²SCAN relaxation in a fixed cell for the elastic constants, 5 runs (42 atoms, 4×4×4 k-mesh): from 14 s to 47 s (both of those: 5 steps) on 16 vCPUs (AMD EPYC), summing to 2.0 min.", "r²SCAN0 relaxation in a fixed cell for the elastic constants, 4 runs (42 atoms, 2×2×2 k-mesh, 3 steps): 15 to 26 s each on 16 vCPUs, summing to 88 s.", "r²SCAN single point for the elastic constants, 4 runs (42 atoms, 2×2×2 k-mesh): 8 s each on 4 vCPUs (AMD EPYC), summing to 32 s.", "r²SCAN single point for the elastic constants, 4 runs (42 atoms, 4×4×4 k-mesh): 8 to 20 s each on 16 vCPUs, summing to 52 s.", "Together these used 72 vCPU-minutes."]}}